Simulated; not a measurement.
{"formula": "ScTi2Zn6", "space_group": "P6/mmm", "property": "Bader charges", "method": {"name": "r²SCAN, with Bader's analysis of the density", "program": "our DFT code", "known_error": "In our tests on over 100 crystals, our DFT code's and VASP's mean charges of an element differed by 0.01 e in the median, and by about 0.3 e at most, in perchlorates, where our DFT code's match a calculation with all the electrons."}, "notes": ["A Bader charge is not an oxidation state: in a salt it's usually smaller, and in an alloy it also counts how the atoms share the space.", "Our own script averages the atoms' charges, and gives any maximum of the density on a bond between two like atoms of a non-metal or metalloid to those atoms.", "Electrons between the atoms, as in an electride, count as an atom's unless the density has a maximum there.", "The remaining notes are on the crystal's structure and ground state.", "r²SCAN can give a metal moments that are too large, or that the real one lacks, and can choose the wrong order."], "values": {"mean_charges_e": {"Sc": 1.46, "Ti": 1.21, "Zn": -0.65}, "mean_basin_volumes_Å3": {"Sc": 11.4, "Ti": 12.2, "Zn": 17.5}}, "structure": {"cell": {"a": 7.38, "c": 2.983}, "sites": [["Sc", "1a", 0, 0, 0], ["Ti", "2c", "1/3", "2/3", 0], ["Zn", "6k", 0.3366, 0, 0.5]], "relaxed_in": "r²SCAN", "starting_structure": "a calculated one from the Alexandria database"}, "ground_state": {"method": "r²SCAN", "program": "our DFT code", "energy_above_hull_meV_per_atom": 47, "magnetic_order": "antiferromagnetic"}, "run_times": {"this_property": ["Our DFT code, r²SCAN single point with Bader charges (9 atoms, 833 k-points, spin-polarised): 98 s on 4 vCPUs (AMD EPYC)."]}}